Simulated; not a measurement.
{"formula": "Na6Mg(SO4)4", "space_group": "P2_1/c", "property": "Bader charges", "method": {"name": "r²SCAN, with Bader's analysis of the density", "program": "our DFT code", "known_error": "In our tests on over 100 crystals, our DFT code's and VASP's mean charges of an element differed by 0.01 e in the median, and by about 0.3 e at most, in perchlorates, where our DFT code's match a calculation with all the electrons."}, "notes": ["A Bader charge is not an oxidation state: in a salt it's usually smaller, and in an alloy it also counts how the atoms share the space.", "Our own script averages the atoms' charges, and gives any maximum of the density on a bond between two like atoms of a non-metal or metalloid to those atoms.", "The remaining notes are on the crystal's structure and ground state.", "The gap in r²SCAN is typically 20 to 30% too narrow, by our tests."], "structure": {"cell": {"a": 9.725, "b": 9.165, "c": 8.131, "beta": 113.27}, "sites": [["Na", "4e", 0.1128, 0.1354, 0.683], ["Na", "4e", 0.3129, 0.5149, 0.9652], ["Na", "4e", 0.4455, 0.6517, 0.5911], ["Mg", "2a", 0, 0, 0], ["S", "4e", 0.1411, 0.6945, 0.2225], ["S", "4e", 0.339, 0.1481, 0.1532], ["O", "4e", 0.0295, 0.685, 0.6554], ["O", "4e", 0.0988, 0.603, 0.3449], ["O", "4e", 0.135, 0.6035, 0.0697], ["O", "4e", 0.1985, 0.0953, 0.1682], ["O", "4e", 0.2918, 0.7429, 0.8159], ["O", "4e", 0.3328, 0.1911, 0.6396], ["O", "4e", 0.355, 0.0839, 0.9964], ["O", "4e", 0.4648, 0.1033, 0.3202]], "relaxed_in": "r²SCAN", "starting_structure": "a measured one from the Crystallography Open Database"}, "values": {"mean_charges_e": {"Na": 0.9, "Mg": 1.8, "S": 4.09, "O": -1.47}, "mean_basin_volumes_Å3": {"Na": 8.5, "Mg": 4.7, "S": 3.5, "O": 16.4}}, "ground_state": {"method": "r²SCAN", "program": "our DFT code", "energy_above_hull_meV_per_atom": 0, "magnetic_order": "none"}, "run_times": {"this_property": ["Our DFT code, r²SCAN single point with Bader charges (54 atoms, 60 k-points): 50 s on 16 vCPUs (AMD EPYC)."]}}